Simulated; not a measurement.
{"step": "CH3* → CH2* + H*", "covered_by": "CH3*, 6 in the cell, or 5.6 a nm²", "face": "RuAl(100)", "about": "Part of a network of reactions for the thermal atomic layer deposition of RuAl on itself. The slab was cut from the crystal at rev-vdW-DF2's lattice (a = 2.993 Å), and is 8.8 Å thick, with its lowest 57% of atoms held and Al outermost. In rev-vdW-DF2 it had the lowest surface energy of 8 endings of 5 low-index faces that aren't polar, each in its smallest cell, at chemical potentials midway between those of the film's equilibria with its two neighbouring solids. In rev-vdW-DF2's tests of this slab with Cl, CO and an adatom, a finer k-mesh than the energies' moved an energy of adsorption by up to 0.02 eV (0.9%), a wider cell (where the site was the same) by 0.02 eV (0.9%), and more held layers by 0.02 eV (1.2%), where the percentages are of those energies' mean size.", "method": "Plane-wave PAW DFT in our DFT code. rev-vdW-DF2 made the structures and vibrations, from starts that learned potentials proposed, and r²SCAN+rVV10, optB88-vdW and RPBE are single points on those structures. optB88-vdW is close kin to rev-vdW-DF2, so their agreement shows little. RPBE has no dispersion, so it binds large fragments too weakly, to the slab and to each other. A star marks what is adsorbed. Energies are electronic, with no zero-point energy unless they say so. PET-MAD ran with D3 dispersion. The slab is Al48Ru36, with its lowest 48 atoms held, in a cell of 1.07 nm² by 25 Å, with a dipole correction. Its k-mesh is 2×2 shifted for structures and 3×3 for energies, which are extrapolated from a Gaussian smearing of 0.2 eV. Each energy had a search for lower electronic states. rev-vdW-DF2's also tested for a magnet, and the other methods have spin only where it found one. In a bond or a structure the slab's atoms are marked (s) and the layer's (l), and z is from the slab's highest atom under the layer alone. Atoms count as bonded within 1.22 times the sum of their covalent radii plus 0.1 Å, and hollows of different stacking aren't told apart. Wavenumbers are with the slab held still, so by the reduced mass the stretch of a bond to one of its atoms is too low, by up to about half where that atom is much the lighter. The layer is held still too, so the stretch of a heavy atom's bond to one of its light atoms can be several times too low. The layer's copies are spectators, and whatever the equation names is added to them. Every structure has that same count, which stay whole on the slab but are arranged anew, and its energy is taken against the layer alone, as its own search arranged it, which needn't be the lowest way. What is added can squeeze the spectators into the rest of a small cell, which can cost more than on a wide face at this coverage. Only a metal atom that is added, bare or in a complex, may bond to spectators, and not if one of its ligands is their like. Any other bond to one counts as another species, and so as another step. Whether such a layer would form, or last at a process's temperature, isn't tested here. Each reactant and product is at its lowest found, in a cell of its own with the whole layer.", "the_layer_alone_in_rev-vdW-DF2": {"copies_by_their_bonds": {"C to 1 Al": 6}}, "search": "The learned potential PET-MAD began 18 scans and 40 guesses with the bonds half made, tried tops in 112 further arrangements of the spectators, and refined the lowest. DFT tried 3 of its lowest paths, and a lower one may exist. Moves between sites, of the spectators too, are taken to be faster than the step.", "known_errors": ["Against 15 barriers of small molecules on Ru, Rh, Ir and NiAl, derived from measurements (three are those of functionals that match molecular beams, one of them RPBE), the mean absolute error was 0.41 eV (46% of the mean size) in rev-vdW-DF2, 0.50 (55%) in r²SCAN+rVV10, 0.35 (39%) in optB88-vdW and 0.16 (18%) in RPBE. On average rev-vdW-DF2 put the 7 from the gas 0.56 eV (77%) too low, the 5 splittings on the surface 0.29 eV (31%) too low and the 3 recombinations 0.28 eV (22%) too high. In rev-vdW-DF2, 29 differences between them of over 0.2 eV (0.87 on average) were 58% off, and 86% had the right sign. So rev-vdW-DF2 missed our pass mark (0.2 eV and 25%, with differences under 50% off and 85% right in sign). RPBE met it. Trends between faces are barely tested. No measured case had a halogen, a precursor or a large ligand, or was on Mo or a silicide.", "That check is of clean faces. Among spectators only two values were checked, water's binding among O on Ru and CO's barrier to burning among O on Rh (with 0.44 of a layer, against the measured 0.5), and the mean absolute error was 0.18 eV (20% of the mean size) in rev-vdW-DF2, 0.33 (37%) in r²SCAN+rVV10, 0.18 (21%) in optB88-vdW and 0.27 (30%) in RPBE. These are too few for a pass.", "A lower arrangement may exist. A fragment that is no step's reactant has seldom had such a start.", "Of 161 random states and tops on covered faces, a search twice as long from another seed found one lower by over 0.1 eV for 29 (18%), by 1.12 eV at most, and only a higher one for 25. It found one for 1 of the 2 that had none.", "In 14 random cases with no spin in the narrower cells, VASP's r²SCAN+rVV10 gave the saddles' heights over their two ends within 0.008 eV of this program's on average (1.0% of their mean size), and 0.04 eV at worst."], "outcome": "The top is a saddle that was converged on DFT's forces, with a negative curvature along its mode. DFT relaxations from its two sides gave the structures before and after it. Those could stop at 0.05 eV/Å, so either may be a shelf and no true minimum.", "top_above_the_reactants_eV": {"covered": {"rev-vdW-DF2": 1.67, "r²SCAN+rVV10": 1.7, "optB88-vdW": 1.77, "RPBE": 1.79, "range": "0.12 eV, 7% of their mean size (0.10 eV without RPBE)"}, "clean": {"rev-vdW-DF2": 1.94, "r²SCAN+rVV10": 2.0, "optB88-vdW": 2.04, "RPBE": 2.09}}, "top_above_the_products_eV": {"covered": {"rev-vdW-DF2": 0.99, "r²SCAN+rVV10": 1.01, "optB88-vdW": 1.04, "RPBE": 0.97, "range": "0.07 eV, 7% of their mean size (0.05 eV without RPBE)"}, "clean": {"rev-vdW-DF2": 1.16, "r²SCAN+rVV10": 0.98, "optB88-vdW": 1.34, "RPBE": 1.26}}, "reaction_energy_eV": {"covered": {"rev-vdW-DF2": 0.68, "r²SCAN+rVV10": 0.69, "optB88-vdW": 0.73, "RPBE": 0.82, "range": "0.14 eV, 19% of their mean size (0.05 eV without RPBE)", "signs": "agree"}, "clean": {"rev-vdW-DF2": 0.78, "r²SCAN+rVV10": 1.02, "optB88-vdW": 0.7, "RPBE": 0.83}}, "rise_of_the_top_from_the_clean_face_eV": {"rev-vdW-DF2": 0.12, "r²SCAN+rVV10": 0.06, "optB88-vdW": 0.12, "RPBE": 0.39, "range": "0.33 eV, 191% of their mean size (0.06 eV without RPBE)", "signs": "agree"}, "rates": {"about": "By transition-state theory, at kT/h over the highest in free energy of the top and the two sides, with no tunnelling, diffusion or count of equivalent paths. Where two fragments meet, a constant is per site, and is to be multiplied by both coverages. The adsorbate's atoms vibrate harmonically on a rigid slab, with imaginary modes and those under 50 cm⁻¹ raised to that, which understates the entropy of what is loosely bound. They leave out the layer's own vibrations and the entropy of its arrangements.", "°C": [200, 300, 400], "forward": {"rev-vdW-DF2_zero_point_change_to_the_top_eV": -0.17, "rev-vdW-DF2_prefactor_over_the_top_at_300_°C_per_s": "2.3e+12", "log10_rate_constant_per_s": {"rev-vdW-DF2": [-3.7, -0.8, 1.2], "r²SCAN+rVV10": [-4.0, -1.1, 0.9], "optB88-vdW": [-4.8, -1.8, 0.4], "RPBE": [-4.9, -1.9, 0.3], "range": [1.2, 1.1, 0.9], "range_without_RPBE": [1.1, 1.0, 0.8]}}, "backward": {"rev-vdW-DF2_zero_point_change_to_the_top_eV": -0.05, "rev-vdW-DF2_prefactor_over_the_top_at_300_°C_per_s": "9.0e+12", "log10_rate_constant_per_s": {"rev-vdW-DF2": [3.0, 4.7, 6.0], "r²SCAN+rVV10": [2.7, 4.5, 5.8], "optB88-vdW": [2.3, 4.2, 5.6], "RPBE": [3.1, 4.9, 6.1], "range": [0.8, 0.7, 0.5], "range_without_RPBE": [0.7, 0.5, 0.4]}}}, "in_rev-vdW-DF2": {"apart": {"CH3*": "C to 1 Al", "CH2*": "C to 2 Al", "H*": "H to 1 Ru"}, "along_the_path": {"before": {"eV_against_the_top_on_the_structures_mesh": -1.65, "parting_C1–H4_Å": 1.1, "bonded": "C to 1 Al"}, "top": {"eV_against_the_top_on_the_structures_mesh": 0.0, "parting_C1–H4_Å": 1.53, "bonded": "C to 2 Al; H to 1 Al and 1 Ru"}, "after": {"eV_against_the_top_on_the_structures_mesh": -0.89, "parting_C1–H4_Å": 2.38, "bonded": "C to 2 Al; H to 1 Ru"}}, "at_the_top": {"bonds_to_the_slab_Å": {"C1–Al(s)": [2.0, 2.3], "H4–Al(s)": [1.83], "H4–Ru(s)": [1.89]}, "own_bonds_Å": {"C1–H2": 1.11, "C1–H3": 1.1}, "bader_charge_e": -1.15, "bader_charges_e": {"C1": -1.05, "H2": 0.03, "H3": 0.04, "H4": -0.17}, "work_function_eV": {"the_layer_alone": 4.9, "with_it": 4.96}, "wavenumbers_cm-1": "1282i 218 261 498 532 614 729 863 1200 1323 2923 3028", "to_the_nearest_spectators_Å": ["H2–H(l) 2.10", "H3–H(l) 2.18", "H2–H(l) 2.34"], "structure_Å": "C1 0.00 0.00 1.40; H2 -0.88 -0.47 1.87; H3 0.51 0.63 2.14; H4 0.27 1.04 0.31; Al(s) -1.45 0.73 -0.23; Al(s) 0.94 -0.91 -0.11; Ru(s) 0.66 1.28 -1.53; H(l) -2.43 -1.72 2.53; H(l) -0.23 2.65 2.51; H(l) -0.25 -2.64 2.48"}}, "run_times": ["a search for a fragment's layers with the learned potential PET-MAD (140 atoms): 3,608 s on 16 vCPUs (AMD EPYC).", "anneals by molecular dynamics, and relaxations with a learned potential, and not DFT (108 atoms): 121 s on one shared H100.", "relaxations with a learned potential, and not DFT (108 atoms): 1 s on one shared H100.", "rev-vdW-DF2 relaxation of a slab in our DFT code, 5 runs (108 atoms): 53 to 170 s each on 16 vCPUs (AMD EPYC, Intel Xeon).", "rev-vdW-DF2 single point on a slab in our DFT code, with a search for lower electronic states, 3 runs (108 to 112 atoms): 84 to 369 s each on 16 vCPUs (AMD EPYC, Intel Xeon).", "a search for a fragment's poses with the learned potential PET-MAD (88 atoms): 96 s on 16 vCPUs (Intel Xeon).", "a search for a step's saddles with the learned potential PET-MAD, 2 runs (88 to 112 atoms): 902 to 2,330 s each on 16 vCPUs (AMD EPYC).", "a search for a fragment's poses among spectators with the learned potential PET-MAD (112 atoms): 381 s on 16 vCPUs (AMD EPYC).", "rev-vdW-DF2 search for a saddle and its ends in our DFT code, with the learned potential PET-MAD choosing the steps (112 atoms): 682 s on 16 vCPUs (AMD EPYC).", "r²SCAN+rVV10 single point on a slab in our DFT code, with a search for lower electronic states, 2 runs (108 to 112 atoms): 163 to 274 s each on 16 vCPUs (AMD EPYC, Intel Xeon).", "optB88-vdW single point on a slab in our DFT code, with a search for lower electronic states, 2 runs (108 to 112 atoms): 47 to 143 s each on 16 vCPUs (AMD EPYC, Intel Xeon).", "RPBE single point on a slab in our DFT code, with a search for lower electronic states, 2 runs (108 to 112 atoms): 32 to 37 s each on 16 vCPUs (AMD EPYC).", "rev-vdW-DF2 force constants of an adsorbate by finite differences in our DFT code (112 atoms): 413 s on 16 vCPUs (Intel Xeon)."]}